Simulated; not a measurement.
{"formula": "BaPbF6", "space_group": "R-3", "property": "electronic permittivity and Born charges", "method": {"name": "HSE06 perturbation theory, with the ions held, on the structure from r²SCAN", "program": "dft", "known_error": "In our tests of HSE06 on 19 crystals without moments, the electronic permittivity was typically 2% from the measured one, and at worst 35% too low."}, "notes": ["The indices and the reflectance, at normal incidence, hold well below the gap and above the vibrations, and the polarisability is by Clausius and Mossotti's relation. A single permittivity is a mean over directions, and the single index and the reflectance follow from the mean electronic permittivity. The principal indices are listed lowest first, and the birefringence is their spread.", "Tensors have x along a and y in the plane of a and b, and a Born tensor is that of the atom at its site's listed position, with a row for each direction of the field.", "The structure's stability wasn't tested in HSE06.", "The values leave out spin–orbit coupling.", "The remaining notes are on the crystal's structure and ground state.", "The gap of a halide in r²SCAN is typically 25 to 35% too narrow, by our tests."], "structure": {"cell": {"a": 7.449, "c": 7.517}, "sites": [["Ba", "3a", 0, 0, 0], ["Pb", "3b", 0, 0, 0.5], ["F", "18f", 0.059, 0.2379, 0.6768]], "relaxed_in": "r²SCAN", "starting_structure": "a calculated one from the Materials Cloud three-dimensional crystals database, as copied in the data set Massive Atomic Diversity"}, "values": {"electronic_permittivity": 2.48, "refractive_index": 1.58, "principal_refractive_indices": [1.557, 1.557, 1.611], "birefringence": 0.054, "reflectance_below_the_gap": 0.05, "electronic_polarisability_Å3_per_formula_unit": 9.51, "electronic_permittivity_tensor": [[2.43, 0, 0], [0, 2.43, 0], [0, 0, 2.6]], "born_charges_e": [{"site": "Ba", "mean": 2.76, "tensor": [[2.77, -0.11, 0], [0.11, 2.77, 0], [0, 0, 2.73]]}, {"site": "Pb", "mean": 3.86, "tensor": [[3.72, 0.13, 0], [-0.13, 3.72, 0], [0, 0, 4.14]]}, {"site": "F", "mean": -1.1, "tensor": [[-0.76, 0.08, 0.1], [0.09, -1.4, -0.27], [0.05, -0.23, -1.15]]}]}, "ground_state": {"method": "r²SCAN", "program": "dft", "energy_above_hull_meV_per_atom": 0, "magnetic_order": "none"}, "run_times": {"this_property": ["HSE06 single point (8 atoms, 3×3×3 k-mesh): 7 s on 16 vCPUs (AMD EPYC).", "HSE06 DFPT permittivity and Born charges with their ground state (8 atoms, 3×3×3 k-mesh, further k-points of its own for the field's response): 22 s on 16 vCPUs (AMD EPYC).", "Together these used 7.7 vCPU-minutes."]}}